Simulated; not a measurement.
{"step": "Al(acac)(CH3)2* → Al(acac)(CH3)* + CH3*", "abbreviations": {"acac": "acetylacetonate, C5H7O2"}, "face": "CoAl(110)", "about": "Part of a network of reactions for the thermal atomic layer deposition of CoAl on itself. The slab was cut from the crystal at rev-vdW-DF2's lattice (a = 2.839 Å), and is 6.2 Å thick, with its lowest 50% of atoms held and Al and Co outermost. It's the face that NiAl and RhAl have lowest in rev-vdW-DF2, and its surface energy is 5% above that of CoAl's own lowest, (210), at the middle of the film's range of chemical potentials. In rev-vdW-DF2's tests of this slab with Cl, CO and an adatom, a finer k-mesh than the energies' moved an energy of adsorption by up to 0.02 eV (0.8%), a wider cell (where the site was the same) by 0.006 eV (0.3%), and more held layers by 0.04 eV (1.9%), where the percentages are of those energies' mean size. The clean slab has no moment in rev-vdW-DF2, but r²SCAN+rVV10 has a magnetic state that is 41 meV an atom lower, which isn't used.", "method": "Plane-wave PAW DFT in our DFT code. rev-vdW-DF2 made the structures and vibrations, from starts that learned potentials proposed, and r²SCAN+rVV10, optB88-vdW and RPBE are single points on those structures. optB88-vdW is close kin to rev-vdW-DF2, so their agreement shows little, and RPBE has no dispersion, so it binds large fragments too weakly. A star marks what is adsorbed. Each fragment is alone in its cell on a clean face, where a film that grows is crowded and rough. Energies are electronic, with no zero-point energy unless they say so. The slab is Al56Co56, with its lowest 56 atoms held, in a cell of 1.60 nm² by 25 Å, with a dipole correction. Its k-mesh is 2×2 shifted for structures and 2×2 shifted for energies, which are extrapolated from a Gaussian smearing of 0.2 eV. Each energy had a search for lower electronic states. rev-vdW-DF2's also tested for a magnet, and the other methods have spin only where it found one. Wavenumbers are with the slab held still, so by the reduced mass the stretch of a bond to one of its atoms is too low, by up to about half where that atom is much the lighter. Reactants and products are each at their lowest found, and apart, from runs that aren't among those timed here. Free molecules and solids were relaxed in rev-vdW-DF2 too, in cells and meshes of their own, and each method has one cutoff for them and the slab. Atoms count as bonded within 1.22 times the sum of their covalent radii plus 0.1 Å, and hollows of different stacking aren't told apart.", "search": "The learned potential PET-MAD began 18 scans and 40 guesses with the bonds half made, and refined the lowest, which it also tried at 24 other places. Another learned potential climbed from 32 copies of the lowest tops. DFT tried 3 of the lowest paths, and a lower one may exist. Moves between sites and conformers are taken to be faster than the step. One calculator jumped between all these structures, which is the likely cause of any warning on its trajectory's energy.", "known_errors": ["Against 15 barriers of small molecules on Ru, Rh, Ir and NiAl, derived from measurements (three are those of functionals that match molecular beams, one of them RPBE), the mean absolute error was 0.41 eV (46% of the mean size) in rev-vdW-DF2, 0.50 (55%) in r²SCAN+rVV10, 0.35 (39%) in optB88-vdW and 0.16 (18%) in RPBE. On average rev-vdW-DF2 put the 7 from the gas 0.56 eV (77%) too low, the 5 splittings on the surface 0.29 eV (31%) too low and the 3 recombinations 0.28 eV (22%) too high. In rev-vdW-DF2, 29 differences between them of over 0.2 eV (0.87 on average) were 58% off, and 86% had the right sign. So rev-vdW-DF2 missed our pass mark (0.2 eV and 25%, with differences under 50% off and 85% right in sign). RPBE met it. Trends between faces are barely tested. No measured case had a halogen, a precursor or a large ligand, or was on Mo or a silicide.", "In all 26 whole reactions that were checked against tabulated enthalpies (of metal halides, carbonyls and RuO₄), all four methods put the way from the gaseous precursor to the film too far uphill, by a mean 1.6 to 1.9 eV a molecule (47% to 57% of the mean size). Their spread doesn't show this error, and how it's shared among the steps is unknown.", "A random 162 steps were searched again on PET-MAD alone, about three times as hard and from another seed. In rev-vdW-DF2 its top was over 0.1 eV lower (about 14% of a typical barrier) in 24, and that much higher in 11. Only 10 of the lower ones were converged saddles that lead to the products, and those were at most 0.5 eV lower.", "As a test of the program alone, VASP made r²SCAN+rVV10 single points on the same structures for 1099 steps of smaller fragments without spin. Its barriers differed from our DFT code's by a mean 0.004 eV (0.6% of their mean size), and by at most 0.03."], "outcome": "The top is a saddle that was converged on DFT's forces, with a negative curvature along its mode. DFT relaxations from its two sides gave the structures before and after it. Those could stop at 0.05 eV/Å, so either may be a shelf and no true minimum.", "top_above_the_reactants_eV": {"rev-vdW-DF2": 0.25, "r²SCAN+rVV10": 0.35, "optB88-vdW": 0.19, "RPBE": 0.19, "range": "0.16 eV, 65% of their mean size (0.16 eV without RPBE)"}, "top_above_the_free_molecule_eV": {"rev-vdW-DF2": -1.77, "r²SCAN+rVV10": -2.08, "optB88-vdW": -1.63, "RPBE": 0.7, "range": "2.78 eV, 180% of their mean size (0.45 eV without RPBE)", "signs": "differ, but only by RPBE's"}, "reaction_energy_eV": {"rev-vdW-DF2": -0.42, "r²SCAN+rVV10": -0.41, "optB88-vdW": -0.45, "RPBE": -0.54, "range": "0.13 eV, 29% of their mean size (0.04 eV without RPBE)", "signs": "agree"}, "rates": {"about": "By transition-state theory, at kT/h over the highest in free energy of the top and the two sides, with no tunnelling, diffusion or count of equivalent paths. Where two fragments meet, a constant is per site, and is to be multiplied by both coverages. The adsorbate's atoms vibrate harmonically on a rigid slab, with imaginary modes and those under 50 cm⁻¹ raised to that, which understates the entropy of what is loosely bound.", "°C": [200, 300, 400], "forward": {"rev-vdW-DF2_zero_point_change_to_the_top_eV": -0.02, "rev-vdW-DF2_prefactor_over_the_top_at_300_°C_per_s": "1.9e+13", "log10_rate_constant_per_s": {"rev-vdW-DF2": [10.7, 11.3, 11.6], "r²SCAN+rVV10": [9.7, 10.4, 10.9], "optB88-vdW": [11.5, 11.8, 12.1], "RPBE": [11.4, 11.8, 12.1], "range": [1.8, 1.4, 1.2], "range_without_RPBE": [1.8, 1.4, 1.2]}}, "backward": {"rev-vdW-DF2_zero_point_change_to_the_top_eV": 0.0, "rev-vdW-DF2_prefactor_over_the_top_at_300_°C_per_s": "7.0e+12", "log10_rate_constant_per_s": {"rev-vdW-DF2": [5.6, 6.9, 7.8], "r²SCAN+rVV10": [4.7, 6.1, 7.1], "optB88-vdW": [6.0, 7.2, 8.0], "RPBE": [5.0, 6.4, 7.4], "range": [1.3, 1.1, 0.9], "range_without_RPBE": [1.3, 1.1, 0.9]}}, "from_the_gas": {"about": "Of an ideal gas that is trapped at every collision, and then either leaves or takes this step, on 15 sites a nm².", "collisions_per_site_and_s_at_10_Pa": [6500.0, 5900.0, 5400.0], "log10_chance_per_collision": {"rev-vdW-DF2": [0.0, 0.0, 0.0], "r²SCAN+rVV10": [0.0, 0.0, 0.0], "optB88-vdW": [0.0, 0.0, 0.0], "RPBE": [-15.4, -14.2, -13.2], "range": [15.4, 14.2, 13.2], "range_without_RPBE": [0.0, 0.0, 0.0]}}}, "in_rev-vdW-DF2": {"apart": {"Al(acac)(CH3)2*": "Al to 2 Al and 1 Co; C to 1 Al and 2 Co; H to 1 Co; C to 1 Co (×2); O to 1 Al (×2); C to 1 Al and 1 Co", "Al(acac)(CH3)*": "Al to 2 Al and 1 Co; C to 1 Co (×2); O to 1 Al (×2); C to 1 Al and 1 Co", "CH3*": "C to 1 Al and 2 Co"}, "along_the_path": {"before": {"eV_against_the_top_on_the_structures_mesh": -0.23, "parting_Al1–C6_Å": 2.5, "bonded": "Al to 2 Al and 1 Co; C to 1 Al and 2 Co; H to 1 Co; C to 1 Co (×2); O to 1 Al (×2); C to 1 Al and 1 Co"}, "top": {"eV_against_the_top_on_the_structures_mesh": 0.0, "parting_Al1–C6_Å": 3.14, "bonded": "Al to 2 Al and 1 Co; C to 1 Al and 1 Co (×2); O to 1 Al (×2); C to 1 Co (×2)"}, "after": {"eV_against_the_top_on_the_structures_mesh": -0.68, "parting_Al1–C6_Å": 4.81, "bonded": "Al to 2 Al and 1 Co; C to 1 Al and 2 Co; C to 1 Co (×2); O to 1 Al (×2); C to 1 Al and 1 Co"}}, "at_the_top": {"bonds_to_the_slab_Å": {"Al1–Co(s)": [2.47], "Al1–Al(s)": [2.65, 2.99], "C6–Co(s)": [2.08], "C6–Al(s)": [2.22], "C14–Co(s)": [2.04], "C14–Al(s)": [2.54], "O15–Al(s)": [1.97], "C16–Co(s)": [2.1], "C18–Co(s)": [2.04], "O23–Al(s)": [1.92]}, "own_bonds_Å": {"Al1–C2": 1.96, "C10–C14": 1.51, "Al1–O15": 1.88, "C14–O15": 1.44, "C14–C16": 1.44, "C16–C18": 1.48, "C18–C19": 1.52, "Al1–O23": 1.83, "C18–O23": 1.45}, "bader_charge_e": -1.33, "bader_charges_e": {"Al1": 2.23, "C2": -0.71, "C6": -0.59, "C10": 0.04, "C14": 0.29, "O15": -1.39, "C16": -0.16, "C18": 0.27, "C19": 0.04, "O23": -1.43}, "work_function_eV": {"clean": 5.01, "with_it": 4.46}, "d_band_centre_of_the_bonded_atoms_when_clean_eV": -0.72, "largest_move_of_a_slab_atom_Å": 0.2, "wavenumbers_cm-1": "23i 50 81 94 117 125 146 180 191 193 222 248 258 279 289 290 303 315 347 349 365 416 467 482 491 533 560 636 642 649 667 684 750 777 899 929 989 1002 1012 1026 1099 1160 1167 1175 1213 1254 1347 1352 1363 1389 1399 1405 1408 1418 1421 1424 2625 2885 2890 2892 2932 2946 2977 2990 2992 3001 3013 3017 3024", "structure_Å": "Al1 0.00 0.00 2.08; C2 -0.68 0.65 3.80; H3 -1.01 1.70 3.77; H4 0.07 0.56 4.60; H5 -1.55 0.04 4.08; C6 1.25 2.86 1.69; H7 0.98 2.05 2.38; H8 2.38 2.96 1.78; H9 0.84 3.78 2.14; C10 3.69 -1.69 2.74; H11 4.41 -0.92 2.40; H12 3.42 -1.46 3.79; H13 4.18 -2.67 2.71; C14 2.42 -1.67 1.90; O15 1.84 -0.35 2.00; C16 1.63 -2.87 1.85; H17 2.13 -3.74 2.32; C18 0.16 -3.03 1.78; C19 -0.45 -3.81 2.93; H20 -0.29 -3.27 3.88; H21 0.01 -4.81 3.01; H22 -1.53 -3.94 2.78; O23 -0.47 -1.73 1.68; Al(s) -0.09 -1.40 -0.17; Al(s) 2.28 0.17 0.15; Co(s) -0.05 1.05 -0.16; Al(s) -0.02 3.54 0.01; Co(s) 2.28 2.63 -0.10; Co(s) 2.40 -2.31 -0.03; Co(s) 0.06 -3.89 -0.07"}}, "notes": ["Whatever has over nine atoms other than H is in a wider cell than the rest. Each energy is taken against its own cell's clean slab.", "In RPBE the reactant lies above the free molecule at this structure, so that method's rates here mean little.", "No barrier was sought between the gas and its adsorbed state."], "doubts": ["Some of these results are doubtful; see the notes after them."], "notes_on_the_results": {"doubts": ["Al(acac)(CH3)* had the program's warning on its electronic state: unconfirmed nonmagnetic state.", "The top had the program's warning on its electronic state: unconfirmed nonmagnetic state."]}, "run_times": ["a search for a fragment's poses with the learned potential PET-MAD (135 atoms): 1,306 s on 16 vCPUs (AMD EPYC).", "a search for a step's saddles with the learned potential PET-MAD (135 atoms): 1,023 s on 16 vCPUs (AMD EPYC).", "rev-vdW-DF2 search for a saddle and its ends in our DFT code, with the learned potential PET-MAD choosing the steps, 2 runs (135 atoms): 542 to 954 s each on 16 vCPUs (AMD EPYC).", "rev-vdW-DF2 relaxation of a slab in our DFT code (112 atoms): 90 s on 16 vCPUs (AMD EPYC).", "rev-vdW-DF2 single point on a slab in our DFT code, with a search for lower electronic states, 3 runs (112 to 135 atoms): 39 to 2,939 s each on 16 vCPUs (AMD EPYC).", "r²SCAN+rVV10 single point on a slab in our DFT code, with a search for lower electronic states, 2 runs (112 to 135 atoms): 194 to 229 s each on 16 vCPUs (AMD EPYC).", "optB88-vdW single point on a slab in our DFT code, with a search for lower electronic states, 2 runs (112 to 135 atoms): 59 to 97 s each on 16 vCPUs (AMD EPYC, Intel Xeon).", "RPBE single point on a slab in our DFT code, with a search for lower electronic states, 2 runs (112 to 135 atoms): 37 to 86 s each on 16 vCPUs (AMD EPYC).", "searches for saddles and their ends with a learned potential, and not DFT (135 atoms): 26 s on one shared H100.", "rev-vdW-DF2 force constants of an adsorbate by finite differences in our DFT code, 4 runs (135 atoms): 788 to 1,213 s each on 16 vCPUs (AMD EPYC)."]}